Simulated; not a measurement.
{"formula": "Ca2ScInO5", "space_group": "Cmc2_1", "property": "band gap", "method": {"name": "HSE06, without phonons or spin–orbit coupling, but for the values that name the coupling", "program": "dft", "known_error": "In our tests on crystals other than halides to which it gave 4 to 6 eV, HSE06 missed 14 measured band gaps by 0.4 eV on average, nearly always too narrow, and 28 edges of absorption by as much, either way."}, "notes": ["HSE06's band edges were sought on its k-mesh, at points where the ground state's bands lie at or near their edges, and where its own levels pointed to a narrower gap. So a place that symmetry doesn't fix is usually taken from those bands, and is only rough.", "Coordinates of k are in the reciprocal axes of the conventional cell."], "values": {"band_gap_eV": 4.31, "gap_type": "indirect", "valence_top_at": "near k = (0.27, 0, 0)", "conduction_bottom_at": "Γ", "least_direct_gap_eV": 4.62, "least_direct_gap_at": "Γ", "band_gap_with_spin_orbit_eV": 4.31}, "structure": {"cell": {"a": 3.357, "b": 13.071, "c": 11.051}, "sites": [["Ca", "4a", 0, 0.0868, 0], ["Ca", "4a", 0, 0.1494, 0.4036], ["Sc", "4a", 0, 0.4632, 0.2192], ["In", "4a", 0, 0.2352, 0.6558], ["O", "4a", 0, 0.0686, 0.6255], ["O", "4a", 0, 0.2647, 0.0158], ["O", "4a", 0, 0.2973, 0.2769], ["O", "4a", 0, 0.3941, 0.6491], ["O", "4a", 0, 0.4888, 0.8898]], "relaxed_in": "r²SCAN", "starting_structure": "a calculated one from the Alexandria database"}, "ground_state": {"method": "r²SCAN", "program": "dft", "energy_above_hull_meV_per_atom": 105, "band_gap_eV": 3.4, "magnetic_order": "none"}, "notes_on_the_results": {"notes": ["Spin–orbit coupling doesn't change the gap in r²SCAN on this structure, and so is taken not to change HSE06's."]}, "run_times": {"this_property": ["HSE06 single point with band energies (18 atoms, 24 k-points, bands at 4 k-points): 21 s on 16 vCPUs (AMD EPYC).", "r²SCAN+SOC single point with band energies (18 atoms, 48 k-points, with a search for the band edges over many further k-points): 49 s on 16 vCPUs (AMD EPYC).", "Together these used 19 vCPU-minutes.", "Of these, the runs added for a study of the band edges with spin–orbit coupling (methods run: r²SCAN+SOC) used 13 vCPU-minutes.", "A calculation may also rest on runs that weren't added for it."]}}